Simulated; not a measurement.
{"formula": "CrCo14Ni", "space_group": "P4/mmm", "property": "relaxed structure and formation energy", "method": {"name": "r²SCAN", "program": "dft", "known_error": "On magnetic metals in our tests, it missed measured formation enthalpies by 0.08 eV per atom and volumes by 2% on average. Its competing phases and elements may have used any of our builds. Put on one zero, their energies agreed within 0.13 meV per atom in nine of ten, but about one magnetic run in fifty ended in another state."}, "notes": ["A learned potential took the relaxation's first steps, and DFT finished it. No distortion of lower symmetry was looked for, except any that an order of spins or orbitals brings, so the crystal may be unstable against one.", "The hull is built from a list of measured and predicted phases of these elements, in the same method. Most of those were relaxed by a learned potential and then loosely by DFT, which in a few left the potential's cell as it was.", "In our tests the cohesive energies of 22 transition metals missed by 0.4 eV per atom on average, and a compound carries its elements' errors in proportion.", "The states at the Fermi level are averaged over about 0.1 eV.", "A label such as Co1 counts that element's sites, in the structure's order.", "The formation energy is relative to antiferromagnetic bcc Cr, ferromagnetic fcc Co (lower in r²SCAN than its usual form) and ferromagnetic fcc Ni.", "Our list of phases has no other structure of this formula, so none was compared.", "r²SCAN puts the magnetic metals Cr, Fe and Co too low in energy beside many of their compounds, so one that has been made can seem unstable, most of all where that element is among its competing phases. In our tests, the formation energies of CoSb, Co₂P, Zr₂Co, HfCo₂, FeGe, FeSi and Cr₃Si lay about 0.1 to 0.2 eV per atom above measured ones, but those of Pt's alloys with Cr or Fe (CrPt₃, FePt, FePt₃ and Fe₃Pt) lay about as far below.", "r²SCAN can give a metal moments that are too large, or that the real one lacks, and can choose the wrong order."], "values": {"formation_energy_eV_per_atom": 0.061, "energy_above_hull_meV_per_atom": 67, "cohesive_energy_eV_per_atom": 4.58, "band_gap_eV": 0.0, "states_at_fermi_level_per_eV_per_atom": 0.69, "unenhanced_sommerfeld_coefficient_mJ_per_K2_per_mol_of_atoms": 1.63, "density_g_per_cm3": 8.89, "volume_Å3_per_atom": 10.92, "magnetic_order": "ferrimagnetic", "kind_of_order_is_decided_in_this_method": true, "net_moment_μB_per_formula_unit": 22.65, "dimensions_of_bonding": 3, "is_polar": false, "nearest_neighbours_Å": {"Co–Co": 2.47, "Co–Ni": 2.49, "Cr–Co": 2.49}, "neighbours": {"Cr": "12 Co (4 at 2.49 and 8 at 2.52 Å) [cuboctahedron]", "Co1, Co2 and Co3": "12 Co at 2.47 to 2.49 Å [cuboctahedron]", "Co4": "2 Cr at 2.49 Å, 2 Ni at 2.49 Å and 8 Co at 2.51 Å [cuboctahedron]", "Co5": "10 Co at 2.47 to 2.51 Å, 1 Ni at 2.50 Å and 1 Cr at 2.52 Å [cuboctahedron]", "Ni": "12 Co (4 at 2.49 and 8 at 2.50 Å) [cuboctahedron]"}, "shortest_distances_of_other_pairs_Å": {"Cr–Ni": 3.52}, "lowest_mixture_of_other_formulas": [{"formula": "Co", "share_of_atoms": 0.688}, {"formula": "Co3Ni", "space_group": "P6_3/mmc", "share_of_atoms": 0.25, "formation_energy_eV_per_atom": -0.021, "structure_is_from": "the Materials Project"}, {"formula": "Cr", "share_of_atoms": 0.062}], "energy_above_that_mixture_meV_per_atom": 67}, "structure": {"cell": {"a": 4.976, "c": 7.058}, "sites": [["Cr", "1a", 0, 0, 0], ["Co", "1b", 0, 0, 0.5], ["Co", "1d", 0.5, 0.5, 0.5], ["Co", "2e", 0, 0.5, 0.5], ["Co", "2f", 0, 0.5, 0], ["Co", "8r", 0.2521, 0.2521, 0.2529], ["Ni", "1c", 0.5, 0.5, 0]], "relaxed_in": "r²SCAN", "before_relaxation": {"source": "a calculated one from the Alexandria database", "space_group": "P4/mmm", "cell": {"a": 4.971, "c": 7.097}, "sites": [["Cr", "1a", 0, 0, 0], ["Co", "1b", 0, 0, 0.5], ["Co", "1d", 0.5, 0.5, 0.5], ["Co", "2e", 0, 0.5, 0.5], ["Co", "2f", 0, 0.5, 0], ["Co", "8r", 0.2509, 0.2509, 0.2511], ["Ni", "1c", 0.5, 0.5, 0]]}}, "run_times": {"relaxation_and_ground_state": ["The learned potential PET-OMat, first guess at the structure, which DFT may not use (16 atoms): 7 s on 4 vCPUs (AMD EPYC).", "r²SCAN single point, 51 runs (16 atoms): from 9 s (256 k-points, light settings) to 3.7 min (256 k-points, spin-polarised, light settings) on 4 vCPUs, summing to 69 min.", "r²SCAN single point, 40 runs (16 atoms, spin-polarised): from 20 s to 2.1 min (both of those: 256 k-points, light settings) on 16 vCPUs, summing to 37 min.", "r²SCAN relaxation, 3 runs (16 atoms, 216 k-points, spin-polarised): from 32 s (6 steps) to 4.5 min (8 steps) on 16 vCPUs (Intel Xeon), summing to 5.6 min.", "r²SCAN single point with band energies (16 atoms, 1,210 k-points, bands at 144 k-points, spin-polarised): 1.8 min on 16 vCPUs (Intel Xeon).", "Together these used 16 vCPU-hours."]}}